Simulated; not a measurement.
{"formula": "Ba2CeZnS5", "space_group": "Cmc2_1", "property": "refractive index and optical absorption", "method": {"name": "r²SCAN+rVV10 by independent particles, moved to HSE06's gap, without excitons, local fields, phonons or spin–orbit coupling", "program": "dft", "known_error": "In our tests on 54 crystals with direct gaps over 1.2 eV, it missed the refractive index measured below the gap by 3% on average, while Abbe numbers were about a quarter too high, and absorption near the edge was often only half the measured."}, "notes": ["The onsets share the error of HSE06's gap. In our three tests on gaps that end in an empty f level, HSE06 without spin–orbit coupling lay 0 to 1.1 eV above the measured optical gap.", "The remaining notes are on the crystal's structure and ground state.", "r²SCAN leaves the 4f electron of trivalent Ce at the Fermi level, which can make an insulator a metal. A partly filled 4f shell has several states in r²SCAN, and a calculation can end in one that is up to 0.1 eV per atom above the lowest."], "caution": "Some of these results are doubtful; see the notes after them.", "structure": {"cell": {"a": 4.146, "b": 17.773, "c": 12.739}, "sites": [["Ba", "4a", 0, 0.1117, 0], ["Ba", "4a", 0, 0.1236, 0.3636], ["Ce", "4a", 0, 0.2007, 0.6684], ["Zn", "4a", 0, 0.4457, 0.2543], ["S", "4a", 0, 0.0465, 0.6601], ["S", "4a", 0, 0.2946, 0.0281], ["S", "4a", 0, 0.3116, 0.3129], ["S", "4a", 0, 0.3486, 0.6796], ["S", "4a", 0, 0.498, 0.9132]], "relaxed_in": "r²SCAN+rVV10", "starting_structure": "a calculated one from the Alexandria database"}, "values": {"refractive_index_at_long_wavelengths": 2.36, "electronic_permittivity": 5.59, "refractive_index_at_589_nm": 2.58, "refractive_index_at_589_nm_by_polarisation": {"along a": 2.62, "along b": 2.65, "along c": 2.45}, "birefringence_at_long_wavelengths": 0.129, "birefringence_at_589_nm": 0.198, "abbe_number": null, "onset_of_direct_absorption_at_1_per_μm_eV": 2.33, "onset_above_band_gap_eV": 0.46, "onset_of_direct_absorption_at_10_per_μm_eV": 2.83, "direct_absorption_at_589_nm_per_μm": 0.013, "efficiency_of_an_ideal_solar_cell_0.5_μm_thick_by_direct_absorption_percent": 12.7}, "ground_state": {"method": "r²SCAN+rVV10", "program": "dft", "energy_above_hull_meV_per_atom": 10, "magnetic_order": "none"}, "notes_on_the_results": {"notes": ["Every transition is moved up by 1.14 eV, which makes the least direct gap 2.10 eV, as in HSE06. The band gap in HSE06 is 1.87 eV, and without phonons nothing is absorbed between the two.", "The transition across r²SCAN+rVV10's least direct gap, at Γ, is forbidden or nearly so: its Kane energy 2|p|²/m is under 0.01 eV. The first transition at that point whose mean Kane energy is 1 eV or more lies 2.36 eV higher.", "Some polarisation reaches 1 per μm at 2.26 eV, and at 2.45 eV all of them do, a spread of 0.20 eV. By axis, it is first reached at 2.26 eV along a, 2.33 eV along b and 2.45 eV along c.", "Up to 9 eV, the mean ε₂, smoothed by 0.1 eV, has peaks of 3.3 at 3.2 eV and 8.2 at 7.9 eV.", "Light of 589 nm lies above the direct gap, so the index there is the real part of a complex one, which we haven't tested and which can change fast with the wavelength. The mean index rises by 0.2540 from 656 to 486 nm, for an Abbe number of 6.2, which doesn't count, since the crystal absorbs at or near those wavelengths.", "Sunlight (AM1.5G) offers 17.8 mA/cm² above the band gap of 1.87 eV, of which a film 500 nm thick on a mirror, with no reflection at its front, absorbs 8.9 by direct transitions. With only the radiative loss of a perfect absorber with that gap, a film's efficiency would be 12.7%. That is as uncertain as the absorption near the edge.", "The shift exceeds the gap that it corrects, so the strength of the absorption near the edge is uncertain. r²SCAN+rVV10 misplaces the f levels of Ce, so the transitions from or to them are unreliable.", "Spin–orbit coupling, which is left out, narrows the least direct gap by 0.11 eV, and may move the onsets by as much.", "The remaining notes are on the crystal's structure and ground state.", "At its size, the gap in r²SCAN+rVV10 is typically 20 to 40% too narrow, by our tests, and can be under half the real one.", "Its Ce comes out tetravalent, with no moment, which is doubtful in a compound without N, O, F or Cl: in our tests Ce was trivalent in all 30 such compounds that had a gap and a measured structure, though most of their formulas ask for that. So the real crystal, if it exists, may have moments on Ce, and then a narrower gap or none, whatever the method's usual error."]}, "run_times": {"this_property": ["HSE06 single point with band energies (18 atoms, 60 k-points, bands at 4 k-points): 6.0 min on 32 vCPUs (Intel Xeon).", "r²SCAN+rVV10 single point with independent-particle optics (18 atoms, 80 k-points, 203 bands, k·p interpolation between the k-points): 85 s on 16 vCPUs (Intel Xeon).", "r²SCAN+rVV10 single point with independent-particle optics (18 atoms, 80 k-points, 1 k-point for the optics, 72 empty bands): 38 s on 16 vCPUs (Intel Xeon).", "Together these used 3.7 vCPU-hours."]}}